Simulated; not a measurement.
{"formula": "Tl4YNp3S8", "space_group": "R-3m", "property": "magnetic ground state among collinear orders", "method": {"name": "r²SCAN+rVV10", "program": "dft", "known_error": "On compounds of Ce, Yb and the actinides in our tests, it told rightly whether a magnet has a net moment or is an antiferromagnet in 29 of 41, and gave moments to 30 of 43 that have no magnetic order."}, "notes": ["The moments are spins alone, and a site's is that within a sphere whose radius is about 0.4 of its atom's shortest bond.", "A label such as S1 counts that element's sites, in the structure's order.", "The values with spin–orbit coupling rest on a further run, with no atom moved and the spins started along c. All the others leave it out. A small change in an actinide's spin doesn't show that the coupling matters little.", "A partly filled 5f shell has several states in r²SCAN, and a calculation can end in one that is up to 0.1 eV per atom above the lowest, with another gap and another ranking of the magnetic orders.", "The moments on neptunium are the spins alone, without the orbital moment, which opposes the spin and is usually as large or larger. The real moments on neptunium, and their order, may be quite different, or they may vanish.", "r²SCAN puts the filled 5f levels of neptunium too high and the empty ones too low, so the real gap may be much wider than r²SCAN's.", "With spin–orbit coupling a gap in r²SCAN+rVV10 is usually too narrow, so it needn't be nearer the real one than the gap without."], "caution": "Some of these results are doubtful; see the notes after them.", "structure": {"cell": {"a": 8.177, "c": 22.199}, "sites": [["Tl", "3a", 0, 0, 0], ["Tl", "9e", 0.5, 0, 0], ["Y", "3b", 0, 0, 0.5], ["Np", "9d", 0.5, 0, 0.5], ["S", "6c", 0, 0, 0.2342], ["S", "18h", 0.1695, 0.8305, 0.0994]], "relaxed_in": "r²SCAN+rVV10", "starting_structure": "a calculated one from the Alexandria database"}, "values": {"magnetic_order": "antiferromagnetic", "kind_of_order_is_decided_in_this_method": false, "net_moment_μB_per_formula_unit": 0.0, "site_moments_μB": {"Np": [3.61, -3.61], "S1": [0.05, -0.05]}, "with_spin_orbit": {"sizes_of_spin_moments_μB": {"Np": 3.46}}, "without_it_on_the_same_k_points": {"sizes_of_spin_moments_μB": {"Np": 3.61}}, "list_of_orders": null}, "ground_state": {"method": "r²SCAN+rVV10", "program": "dft", "energy_above_hull_meV_per_atom": 5}, "notes_on_the_results": {"notes": ["The magnetic order is undecided, since the lowest states are too close to rank with confidence. One of them has a net moment of 12.0 μB per formula unit, and the values are for another. Spins are parallel out to 7.08 Å, and opposed in all of the Np–Np pairs at 7.77 Å and in none at 8.18 Å. The spins form alternating (001) layers, 7.4 Å apart.", "This is the lowest state found from four collinear starts. With the full k-points, and relaxed only where that promised a gain, this state lies 0.5 meV per Np below parallel spins. Relaxing this order promised next to no gain, so its structure is the one to which the parallel start relaxed. The gap depends on the order: in r²SCAN+rVV10 and on the same k-points, another state, with a net moment of 12.0 μB per formula unit, has a gap that is 0.08 eV narrower.", "The runs that ranked the magnetic orders may have filled the f orbitals differently, so the energies of the first, rougher runs aren't listed.", "The ground state's band edges weren't searched for again with spin–orbit coupling, so its gap with that may be too wide.", "A run with spin–orbit coupling can settle in several states, so it was started both afresh and from the saved density of a run without the coupling. The start from the density gives the values with the coupling, since it ended 28 meV per Np atom below the fresh start, which had a gap of 0.58 eV. These starts can't rule out a still lower state. Each run that read the density was on the DFT code, and its time includes a repeat of the run that saved it."]}}